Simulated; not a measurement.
{"formula": "TlBiTe2", "space_group": "R-3m", "property": "point defect", "of": {"defect": "interstitial Bi"}, "method": {"name": "HSE06 supercell at one k-point, with the atoms held where r²SCAN+rVV10 left them after a search in PBEsol, and corrected for its size", "program": "VASP 6.6.1, with our DFT code for the band gap and the permittivities, and pydefect 0.10.1 for the correction"}, "notes": ["Charges from +3 to −1 were calculated, in a supercell of 48 atoms whose images lie 12.2 Å apart. There, at one mean-value k-point, away from Γ, VASP relaxed 20 defect structures with PBEsol, and then, with r²SCAN+rVV10, the best at each charge that the defect held. A relaxation stops, often at its first step in the second functional, once it is predicted to gain under 4 meV more in the first or 8 meV in the second, and that gain is counted. One that runs out of steps may have up to 50 meV left. The size correction (after Kumagai and Oba) uses a static permittivity of 65 to 114 by axis.", "The search stops at a charge of +3, though the defect has more electrons to lose. So a level may be missing where the Fermi level is low.", "The remaining notes are on the crystal's structure and ground state.", "Without spin–orbit coupling, the gap in r²SCAN+rVV10 of a compound of Pb, Bi or Po can be far wider than the real one, as it is in PbTe and Bi₂Te₃.", "With spin–orbit coupling a gap in r²SCAN+rVV10 is usually too narrow, so it needn't be nearer the real one than the gap without."], "caution": "Some of these results are doubtful; see the notes after them.", "values": {"host_band_gap_eV": 0.67, "stable_charges": [3, 2, 1, -1], "further_charges_may_be_stable": true, "transition_levels": [{"charges": "+3/+2", "above_valence_band_eV": 0.33, "below_conduction_band_eV": 0.33}, {"charges": "+2/+1", "above_valence_band_eV": 0.38, "below_conduction_band_eV": 0.29}, {"charges": "+1/-1", "above_valence_band_eV": 0.54, "below_conduction_band_eV": 0.12}]}, "structure": {"cell": {"a": 4.522, "c": 23.504}, "sites": [["Tl", "3a", 0, 0, 0], ["Bi", "3b", 0, 0, 0.5], ["Te", "6c", 0, 0, 0.242]], "relaxed_in": "r²SCAN+rVV10", "starting_structure": "a calculated one from the Materials Project"}, "ground_state": {"method": "r²SCAN+rVV10", "program": "our DFT code", "energy_above_hull_meV_per_atom": 0, "magnetic_order": "none"}, "notes_on_the_results": {"notes": ["VASP then ran HSE06 on five of the defect's structures and on the perfect cell, with the atoms held. Those are the states that were stable in r²SCAN or might become so, and the hybrid hasn't tested any other charge. The valence-band top is the perfect cell's highest level, moved by r²SCAN's step from its k-point to the true top, and the gap of 0.7 eV is HSE06's by our DFT code. Spin–orbit coupling is left out, and may narrow that gap by up to about 1 eV.", "As the Fermi level rises through the gap, the defect's charge goes from +3 to +2, then +1, then −1. (+3/+2) lies 0.33 eV above the valence-band top and 0.33 eV below the conduction-band bottom. (+2/+1) lies 0.38 eV above the valence-band top and 0.29 eV below the conduction-band bottom. (+1/−1) lies 0.54 eV above the valence-band top and 0.12 eV below the conduction-band bottom. It takes more than one electron at once (negative U), and there the charge 0 lies 0.12 eV higher by a hydrogen-like estimate.", "Counting from the valence-band top, the study from r²SCAN+rVV10's energies, in the same gap, has (+3/+2) at 0.31 eV; (+2/+1) at 0.36 eV; (+1/−1) at 0.48 eV.", "At a charge of +3, it has 4 Te at 3.02 to 3.14 Å, 3 Tl at 3.24 to 3.35 Å and 1 Bi at 3.41 Å. At a charge of +2, with one unpaired electron and 39% of the atoms' spin on one Bi, it has 4 Te at 3.00 to 3.46 Å, 3 Tl at 3.05 to 3.35 Å and 1 Bi at 3.58 Å, and one Tl atom has moved 0.8 Å away from it. At a charge of +1, it has 3 Te at 2.99 to 3.05 Å, 3 Tl at 3.02 to 3.41 Å and 1 Bi at 3.63 Å, and one Tl atom has moved 1.1 Å away from it. At a charge of −1, it has 1 Te at 2.87 Å, 3 Bi at 3.06 to 3.11 Å and 1 Tl at 3.32 Å, and one Te atom has moved 2.5 Å away from it.", "Each charge's spin was chosen at a k-point that splits degenerate levels, and in PBEsol unless another came close there, so a higher one may be the true one. Only its likeliest places were calculated, so a lower one may have been missed. At a charge of −1 it has pushed one Te so far that it may have taken that atom's site, and left that atom as the interstitial. The two may then cost less apart. Only the nearest neighbours are listed, so longer bonds may be left out.", "The charge +2 is stable by only 0.02 eV, which is within this method's error, so it may not be stable at all."], "on_the_method": {"known_error": "This sort of defect wasn't checked systematically, but donors' levels deeper than 0.1 eV were 0.3 eV from measured ones on average, and anion vacancies' 0.5 eV."}}, "run_times": {"this_property": ["Our DFT code, r²SCAN single point, 2 runs (4 atoms): 7 s (64 k-points) and 10 s (256 k-points) on 4 vCPUs (AMD EPYC).", "Our DFT code, r²SCAN single point with band energies, 3 runs (4 atoms, 196 k-points): from 5 s (bands at 11 k-points) to 15 s (bands at 98 k-points) on 4 vCPUs (AMD EPYC), summing to 27 s.", "Our DFT code, HSE06 single point with band energies (4 atoms, 108 k-points, bands at 2 k-points): 33 s on 16 vCPUs (AMD EPYC).", "Our DFT code, r²SCAN single point with band energies (4 atoms, 196 k-points, bands at 4 k-points): 8 s on 4 vCPUs (Intel Xeon 6975P-C).", "Our DFT code, r²SCAN DFPT Γ-point phonons, permittivity and Born charges with their ground state (4 atoms, 256 k-points, further k-points of its own for the field's response): 3.3 min on 4 vCPUs (Intel Xeon Platinum 8175M).", "pydefect, finite-size charge corrections, 27 runs: 2 to 3 s each on 4 vCPUs, summing to 64 s.", "Its runs, timed or not, include those on the perfect crystal, and the semilocal search for the defect's structures."]}}